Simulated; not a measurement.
{"series": "The residual resistivity of Ir (fcc) with defects, about 12 for each 100 of all the crystal's sites", "what_changes": "the defect", "about": "These values are gathered from the members' own records, and the series may have further members that aren't given here. A pair of members is compared in the methods that have both. The methods disagree on it if two put it in opposite orders, each by more than any stated margin, and it's otherwise too close to tell if one is within that margin. Signs are counted likewise. A percentage is null where the mean size is within the margin. Agreement between methods doesn't show that they're right.", "quantities": [{"quantity": "the residual resistivity, in µΩ·cm", "methods_and_checks": [{"for": ["Ag on sites of Ir", "Al on sites of Ir", "As on sites of Ir", "Cu on sites of Ir", "F on sites of Ir", "Ga on sites of Ir", "Ge on sites of Ir", "Hf on sites of Ir", "In on sites of Ir", "Mg on sites of Ir", "Mo on sites of Ir", "Nb on sites of Ir", "P on sites of Ir", "Pd on sites of Ir", "Re on sites of Ir", "Ru on sites of Ir", "S on sites of Ir", "Sb on sites of Ir", "Si on sites of Ir", "Sn on sites of Ir", "Ta on sites of Ir", "Ti on sites of Ir", "V on sites of Ir", "W on sites of Ir", "Zn on sites of Ir"], "about": "The Kubo–Greenwood formula on plane-wave DFT in VASP, with our own extrapolation from an added scattering rate η to none, in three random supercells of about 200 sites, with their atoms at rest after relaxations by a learned potential and then PBEsol. The cells' scatter leaves a value unsure by several per cent or more, in all the methods alike, so close members' order is unsure. We didn't calculate whether a crystal would hold so much disorder. We compared about 680 of our results with about 3 defects for each 100 sites, in PBEsol, with the dilute limit by another method and program, which they needn't match exactly. In hosts with ample carriers, about 530 defects with no spin gave a median of 0.99 times that limit, with four fifths between 0.78 and 1.22 times, and all between 0.3 and 2.5. Another 70 weak scatterers, whose limit is under 5 µΩ·cm, gave 0.8 to 2.3 times, and 34 that were run with spin 0.2 to 1.9. In semimetals and other hosts with few carriers, 46 gave 0.1 to 3.3 times. That leaves out the cases that we call unresolved and ten whose guests lay in another place, and no larger amount was compared. The functionals share these errors, so their spread is no bound on them. This method narrowly passed its lab check on crystals. r²SCAN (or PBEsol, for three with moments) was off by a factor of 1.32 on average, where our limit for passing is 1.35, against the measured residual resistivities of 21 crystals with 2 to 26% of vacancies or solutes. It gave 0.6 to 1.3 times the measured value, but 3.5 times for one nitride whose perfect crystal is unstable. It put in the right order all ten pairs that differ only in amount, and whose measured values differ by over 20%. None had interstitials or exchanged atoms, and none was of NiAl, TiN, Ru, Mo, Rh or Ir."}, {"for": ["B between the sites", "C between the sites", "H between the sites", "N between the sites", "O between the sites"], "about": "The Kubo–Greenwood formula on plane-wave DFT in VASP, with our own extrapolation from an added scattering rate η to none, in three random supercells of about 200 sites, with their atoms at rest after relaxations by a learned potential and then PBEsol. That potential alone chose the place between the sites. The cells' scatter leaves a value unsure by several per cent or more, in all the methods alike, so close members' order is unsure. We didn't calculate whether a crystal would hold so much disorder. We compared about 680 of our results with about 3 defects for each 100 sites, in PBEsol, with the dilute limit by another method and program, which they needn't match exactly. In hosts with ample carriers, about 530 defects with no spin gave a median of 0.99 times that limit, with four fifths between 0.78 and 1.22 times, and all between 0.3 and 2.5. Another 70 weak scatterers, whose limit is under 5 µΩ·cm, gave 0.8 to 2.3 times, and 34 that were run with spin 0.2 to 1.9. In semimetals and other hosts with few carriers, 46 gave 0.1 to 3.3 times. That leaves out the cases that we call unresolved and ten whose guests lay in another place, and no larger amount was compared. The functionals share these errors, so their spread is no bound on them. This method narrowly passed its lab check on crystals. r²SCAN (or PBEsol, for three with moments) was off by a factor of 1.32 on average, where our limit for passing is 1.35, against the measured residual resistivities of 21 crystals with 2 to 26% of vacancies or solutes. It gave 0.6 to 1.3 times the measured value, but 3.5 times for one nitride whose perfect crystal is unstable. It put in the right order all ten pairs that differ only in amount, and whose measured values differ by over 20%. None had interstitials or exchanged atoms, and none was of NiAl, TiN, Ru, Mo, Rh or Ir."}], "members": [{"member": "Ag on sites of Ir", "r²SCAN": 38.6, "PBEsol": 37.2, "LDA": 36.6}, {"member": "Al on sites of Ir", "note": "Spin–orbit coupling, which these values lack, raised the resistivity of a lone defect of their sort by 15% in our other runs.", "r²SCAN": 52.6, "PBEsol": 51.1, "LDA": 50.6}, {"member": "As on sites of Ir", "note": "Spin–orbit coupling, which these values lack, raised the resistivity of a lone defect of their sort by 16% in our other runs.", "r²SCAN": 54.3, "PBEsol": 52.3, "LDA": 51.7}, {"member": "B between the sites", "note": "Spin–orbit coupling, which these values lack, raised the resistivity of a lone defect of their sort by 18% in our other runs.", "r²SCAN": 21.7, "PBEsol": 21.8, "LDA": 21.7}, {"member": "C between the sites", "note": "Spin–orbit coupling, which these values lack, raised the resistivity of a lone defect of their sort by 20% in our other runs.", "r²SCAN": 24.6, "PBEsol": 24.8, "LDA": 24.6}, {"member": "Cu on sites of Ir", "r²SCAN": 40.8, "PBEsol": 39.6, "LDA": 39.3}, {"member": "F on sites of Ir", "note": "In the relaxation up to 11% of a cell's atoms on sites moved by over 0.6 Å, so the lattice has partly rebuilt itself, and the name says only how it began.", "r²SCAN": 56.7, "PBEsol": 54.9, "LDA": 54.3}, {"member": "Ga on sites of Ir", "r²SCAN": 52.6, "PBEsol": 51.3, "LDA": 50.6}, {"member": "Ge on sites of Ir", "r²SCAN": 57.7, "PBEsol": 55.8, "LDA": 55.1}, {"member": "H between the sites", "note": "Spin–orbit coupling, which these values lack, raised the resistivity of a lone defect of their sort by 22% in our other runs.", "r²SCAN": 2.6, "PBEsol": 2.7, "LDA": 2.6}, {"member": "Hf on sites of Ir", "note": "Spin–orbit coupling, which these values lack, raised the resistivity of a lone defect of their sort by 20% in our other runs.", "r²SCAN": 46.4, "PBEsol": 44.8, "LDA": 44.3}, {"member": "In on sites of Ir", "r²SCAN": 56.2, "PBEsol": 54.5, "LDA": 53.7}, {"member": "Mg on sites of Ir", "note": "Spin–orbit coupling, which these values lack, raised the resistivity of a lone defect of their sort by 16% in our other runs.", "r²SCAN": 54.2, "PBEsol": 53.5, "LDA": 52.6}, {"member": "Mo on sites of Ir", "note": "Spin–orbit coupling, which these values lack, raised the resistivity of a lone defect of their sort by 25% in our other runs.", "r²SCAN": 22.3, "PBEsol": 21.6, "LDA": 21.0}, {"member": "N between the sites", "r²SCAN": 47.7, "PBEsol": 46.7, "LDA": 46.2}, {"member": "Nb on sites of Ir", "note": "Spin–orbit coupling, which these values lack, raised the resistivity of a lone defect of their sort by 23% in our other runs.", "r²SCAN": 35.0, "PBEsol": 33.7, "LDA": 33.2}, {"member": "O between the sites", "r²SCAN": 60.7, "PBEsol": 59.5, "LDA": 59.1}, {"member": "P on sites of Ir", "note": "Spin–orbit coupling, which these values lack, raised the resistivity of a lone defect of their sort by 15% in our other runs. In the relaxation up to 18 of a cell's atoms on sites moved by over 0.6 Å, so many of its defects may have changed their form, and the name says only how they began. A relaxation stopped early, with forces of up to 0.12 eV/Å and pressures of up to 0.2 GPa.", "r²SCAN": 66.7, "PBEsol": 65.0, "LDA": 64.3}, {"member": "Pd on sites of Ir", "note": "Spin–orbit coupling, which these values lack, raised the resistivity of a lone defect of their sort by 18% in our other runs.", "r²SCAN": 15.6, "PBEsol": 15.1, "LDA": 14.8}, {"member": "Re on sites of Ir", "note": "Spin–orbit coupling, which these values lack, raised the resistivity of a lone defect of their sort by 25% in our other runs.", "r²SCAN": 15.9, "PBEsol": 14.5, "LDA": 14.5}, {"member": "Ru on sites of Ir", "note": "Spin–orbit coupling, which these values lack, raised the resistivity of a lone defect of their sort by 55% in our other runs.", "r²SCAN": 1.8, "PBEsol": 1.6, "LDA": 1.7}, {"member": "S on sites of Ir", "note": "In the relaxation up to 19 of a cell's atoms on sites moved by over 0.6 Å, so many of its defects may have changed their form, and the name says only how they began. A relaxation stopped early, with forces of up to 0.41 eV/Å and pressures of up to 0.4 GPa.", "r²SCAN": 56.3, "PBEsol": 54.8, "LDA": 54.2}, {"member": "Sb on sites of Ir", "r²SCAN": 60.2, "PBEsol": 57.7, "LDA": 56.9}, {"member": "Si on sites of Ir", "r²SCAN": 59.0, "PBEsol": 57.2, "LDA": 56.5}, {"member": "Sn on sites of Ir", "r²SCAN": 59.3, "PBEsol": 57.3, "LDA": 56.5}, {"member": "Ta on sites of Ir", "note": "Spin–orbit coupling, which these values lack, raised the resistivity of a lone defect of their sort by 24% in our other runs.", "r²SCAN": 39.1, "PBEsol": 38.0, "LDA": 37.0}, {"member": "Ti on sites of Ir", "note": "Spin–orbit coupling, which these values lack, raised the resistivity of a lone defect of their sort by 22% in our other runs.", "r²SCAN": 39.6, "PBEsol": 38.5, "LDA": 38.0}, {"member": "V on sites of Ir", "note": "Spin–orbit coupling, which these values lack, raised the resistivity of a lone defect of their sort by 25% in our other runs.", "r²SCAN": 29.9, "PBEsol": 29.0, "LDA": 28.1}, {"member": "W on sites of Ir", "note": "Spin–orbit coupling, which these values lack, raised the resistivity of a lone defect of their sort by 26% in our other runs.", "r²SCAN": 29.4, "PBEsol": 28.1, "LDA": 27.3}, {"member": "Zn on sites of Ir", "r²SCAN": 50.3, "PBEsol": 48.7, "LDA": 48.2}], "agreement": {"margin": 2.0, "all methods": {"on_each_member's_sign": {"agree": 29, "disagree": 0, "too_close_to_tell": 1}, "on_each_pair's_order": {"agree": 398, "disagree": 0, "too_close_to_tell": 37}}, "PBEsol against r²SCAN": {"on_each_member's_sign": {"agree": 29, "disagree": 0, "too_close_to_tell": 1}, "on_each_pair's_order": {"agree": 398, "disagree": 0, "too_close_to_tell": 37}, "mean_difference": -1.22, "mean_absolute_difference_as_percent_of_the_mean_size": 3.0, "mean_absolute_difference_in_changes_between_members_as_percent_of_their_mean_size": 3.7}, "LDA against r²SCAN": {"on_each_member's_sign": {"agree": 29, "disagree": 0, "too_close_to_tell": 1}, "on_each_pair's_order": {"agree": 398, "disagree": 0, "too_close_to_tell": 37}, "mean_difference": -1.75, "mean_absolute_difference_as_percent_of_the_mean_size": 4.2, "mean_absolute_difference_in_changes_between_members_as_percent_of_their_mean_size": 4.6}}}]}